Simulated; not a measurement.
{"formula": "MgCu2", "space_group": "Fd-3m", "property": "relaxed structure and ground state", "method": {"name": "optB88-vdW", "program": "VASP 6.6.1", "in_general": "The crystal is relaxed with density functional theory in VASP, a plane-wave PAW code, using optB88-vdW, a nonlocal van der Waals functional, with spin. DFT starts from a learned potential's guess (PET-MAD or PET-OMat) where that lies near the starting structure, and from the starting structure too where the guess goes far. A few collinear magnetic orders are tried wherever a moment survives, and the relaxation keeps the starting symmetry unless such an order lowers it. All this is at 0 K, for perfectly ordered crystals, without zero-point energy, spin–orbit coupling or a Hubbard U. VASP gives the energies, forces and stresses, and our own optimiser moves the atoms and the cell, with the stress corrected for the finite cutoff."}, "values": {"volume_Å3_per_atom": 14.47, "density_g_per_cm3": 5.79, "formation_energy_eV_per_atom": -0.162, "band_gap_eV": 0.0, "magnetic_order": "none"}, "structure": {"origin_choice": 2, "cell": {"a": 7.03}, "sites": [["Mg", "8a", 0.125, 0.125, 0.125], ["Cu", "16d", 0.5, 0.5, 0.5]], "relaxed_in": "optB88-vdW", "starting_structure": "a measured one from the Crystallography Open Database", "before_relaxation": {"space_group": "Fd-3m", "origin_choice": 2, "cell": {"a": 7.021}, "sites": [["Mg", "8a", 0.125, 0.125, 0.125], ["Cu", "16d", 0.5, 0.5, 0.5]]}}, "measured": ["Measured at an unlisted temperature: a = 7.021 Å (Zeitschrift für Metallkunde 43, 396, 1952; COD 1524810). The relaxed volume is 0.4% larger."], "notes_on_the_results": {"notes": ["Relaxed MgCu₂: space group Fd-3m, 6 atoms in the primitive cell, 14.47 Å³ per atom, 5.79 g/cm³", "Neighbours: Mg has 12 Cu at 2.91 Å and 4 Mg at 3.04 Å. Cu has 6 Cu at 2.49 Å and 6 Mg at 2.91 Å [icosahedron].", "Formation energy: −0.162 eV per atom, from hcp Mg (space group P6_3/mmc) and fcc Cu (space group Fm-3m).", "Magnetism: no moments. No lower state came from starting with parallel spins.", "Band gap (optB88-vdW): none, so it is a metal. The density of states at the Fermi level, averaged over about 0.1 eV, is 0.38 per eV per atom."]}, "run_times": {"this_calculation": ["VASP, optB88-vdW single point, 4 runs (6 atoms): from 21 s (4×4×4 k-mesh, spin-polarised, light settings) to 38 s (8×8×8 k-mesh) on 16 vCPUs, summing to 2.1 min.", "The learned potential PET-OMat, finite-difference Hessian to precondition DFT's relaxation (6 atoms): 10 s on 4 vCPUs (AMD EPYC).", "VASP, optB88-vdW relaxation (6 atoms, 6×6×6 k-mesh, 3 steps): 64 s on 16 vCPUs (AMD EPYC).", "VASP, optB88-vdW single point with band energies (6 atoms, 8×8×8 k-mesh, bands at 68 k-points): 80 s on 16 vCPUs (AMD EPYC).", "Together these used 73 vCPU-minutes."]}}